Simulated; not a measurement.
{"formula": "CaSbO2Br", "space_group": "P2_1/m", "property": "orbital make-up of the electronic states", "method": {"name": "r²SCAN, with Löwdin's projections of the states", "program": "our DFT code", "known_error": "In our tests on 61 crystals, our DFT code and VASP agreed within 0.05 eV on a centre and 1 point on a share nine times in ten, but another choice of orbitals often changes a share by 10 to 60% of itself, and typically moves a centre by 0.1 eV, or by 0.3 for an early metal's d and 0.7 for a metal's p."}, "notes": ["Our DFT code projects the states on free atoms' orbitals, made orthogonal by Löwdin's method, and our own script averages over energy, so counts and shares are approximate.", "A shell's centre is the mean energy of the middle 80% of its filled states, over all its element's atoms, and its marks are the means around their 10% and 90% points. Its count includes its share of the bonds, so a formally empty shell has one too.", "What a shell has below the lowest energy that is counted, as in the 2s bands of N, O and F, is left out, so its count can be short.", "Energies are from the valence-band top, and states are counted down to −12 eV, or −17 for Sb 5s. A shell may have gaps between its marks, so its centre is a mean and needn't be a level. Weight in a distant band can pull a mark far out, and the centre too.", "The shares of the highest filled and the lowest empty state are means over any states that are degenerate with them. Those within 0.3 eV can differ, since a flatter band nearby can outweigh that state.", "The rest of the states lies in shells that aren't named, such as most elements' outer s, or in no orbital, as between the atoms. Most metals' empty p shells aren't projected on, so their neighbours' counts and shares take in part of that weight.", "The empty d shell of Ca is projected on for the shares, and not for the counts.", "The d shell of Ca is wide enough to take in part of the neighbours' states, so its weight in the filled states can be too high.", "These states are calculated without spin–orbit coupling, which would split Br 4p and Sb 5p.", "The remaining notes are on the crystal's structure and ground state.", "The gap in r²SCAN is typically 20 to 30% too narrow, by our tests."], "values": {"filled_shells": {"Sb 5s": {"electrons_per_atom": 1.6, "centre_eV": -6.32, "lower_mark_eV": -9.2, "upper_mark_eV": -0.6}, "Sb 5p": {"electrons_per_atom": 1.6, "centre_eV": -3.65, "lower_mark_eV": -5.7, "upper_mark_eV": -0.8}, "O 2p": {"electrons_per_atom": 5.1, "centre_eV": -3.2, "lower_mark_eV": -6.4, "upper_mark_eV": -1.5}, "Br 4p": {"electrons_per_atom": 5.7, "centre_eV": -2.12, "lower_mark_eV": -3.3, "upper_mark_eV": -1.1}}, "shares_within_0.3_eV_of_the_valence_band_top_percent": {"O 2p": 35, "Br 4p": 24, "Sb 5s": 20, "Sb 5p": 15, "Ca 3d": 2, "the rest": 3}, "shares_within_0.3_eV_of_the_conduction_band_bottom_percent": {"Sb 5p": 62, "Ca 3d": 8, "O 2p": 8, "Br 4p": 2, "the rest": 20}, "shares_of_the_highest_filled_state_percent": {"O 2p": 34, "Br 4p": 28, "Sb 5s": 21, "Sb 5p": 13, "Ca 3d": 2, "the rest": 2}, "shares_of_the_lowest_empty_state_percent": {"Sb 5p": 65, "Ca 3d": 8, "O 2p": 7, "Br 4p": 1, "the rest": 20}}, "structure": {"cell": {"a": 6.775, "b": 4.053, "c": 7.637, "beta": 104.5}, "sites": [["Ca", "2e", 0.1733, 0.25, 0.4249], ["Sb", "2e", 0.1553, 0.25, 0.9077], ["O", "2e", 0.9698, 0.25, 0.0895], ["O", "2e", 0.9902, 0.25, 0.6554], ["Br", "2e", 0.5645, 0.25, 0.3152]], "relaxed_in": "r²SCAN", "starting_structure": "a calculated one, made by putting other elements into a structure from the Materials Project or the Crystallography Open Database and relaxing it with the learned potential PET-OMat"}, "ground_state": {"method": "r²SCAN", "program": "our DFT code", "energy_above_hull_meV_per_atom": 0, "magnetic_order": "none"}, "run_times": {"this_property": ["Our DFT code, r²SCAN single point with density of states, 2 runs (10 atoms, 96 k-points, 1,008-point k-mesh for the density of states): 11 to 25 s each on 16 vCPUs.", "Of these, the runs added for the analysis of the shells (methods run: r²SCAN) used 2.9 vCPU-minutes.", "Of these, the runs added for the analysis of the band edges (methods run: r²SCAN) used 6.7 vCPU-minutes.", "A calculation may also rest on runs that weren't added for it."]}}